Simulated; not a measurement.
{"formula": "Cu3Ge", "space_group": "Pmmn", "property": "surface energy and work function", "of": {"face": "(0 1 0)", "terminations": ["2 Cu, with CuGe at 1.31 Å beneath it as cut", "CuGe, with 2 Cu at 1.31 Å beneath it as cut"]}, "method": {"name": "r²SCAN on a slab", "program": "dft", "known_error": "In our r²SCAN tests, work functions were 0.2 eV too low on average and up to 0.7 (37 faces of 16 crystals), and five elements' mean surface energies within 21% of measurement; compounds' are untested."}, "notes": ["The surface stress is rough: in our test on one face of a metal, it went from 0.8 to 1.9 N/m with the mesh and the thickness.", "The cut breaks 31.8 Cu–Cu (2.59 to 2.64 Å) and 31.8 Cu–Ge (2.56 to 2.66 Å) bonds per nm², for the two new faces together.", "The slab's two sides differ, so its energy and stress are their means, and any pair of numbers is in the order of the terminations.", "The slab is bare and stoichiometric. A learned potential (PET-OMat) chose its cut and starting positions, from which r²SCAN relaxed it, with its middle held. A reconstruction may have been missed, and no other thickness was tried."], "structure": {"origin_choice": 2, "cell": {"a": 4.166, "b": 5.251, "c": 4.522}, "sites": [["Cu", "2a", 0.25, 0.25, 0.1644], ["Cu", "4e", 0.25, 0.0013, 0.6639], ["Ge", "2b", 0.25, 0.75, 0.1757]], "relaxed_in": "r²SCAN", "starting_structure": "a calculated one from the Materials Project", "slab": {"atoms": 24, "thickness_A": 15.8, "surface_cell": {"a": 4.17, "b": 4.52, "gamma": 90.0}}}, "values": {"mean_surface_energy_J_per_m2": 1.29, "work_function_eV": [4.5, 4.53], "mean_tensile_surface_stress_averaged_over_directions_N_per_m": 0.9, "outer_atoms_move_out_from_slab_middle_A": [{"Cu": -0.19}, {"Cu": -0.16, "Ge": -0.05}]}, "measured": ["Measured on Cu3Ge (ε1 (orthorhombic), Pmmn): work function 4.47 eV (film, epitaxial on c-plane sapphire, twinned, average over surface, KPFM).", "Measured on Cu3Ge (Pmmn): work function 4.47 eV (epitaxial film on sapphire, average value, Kelvin probe force microscopy).", "Measured on Cu3Ge (ε1, orthorhombic, Pmmn): work function 4.47 eV (film, epitaxial on c-plane sapphire, average, calibrated against HOPG, KPFM)."], "ground_state": {"method": "r²SCAN", "program": "dft", "energy_above_hull_meV_per_atom": 15, "magnetic_order": "none"}, "notes_on_the_results": {"notes": ["Another cut of this face gives 1.26 J/m²."]}, "run_times": {"this_property": ["The learned potential PET-OMat, first guess at the structure, which DFT may not use (8 atoms): 11 s on 4 vCPUs (AMD EPYC).", "The learned potential PET-OMat, screening and relaxations of candidate slabs, 3 runs (at most 112 atoms): from 14 s (1 face) to 69 s (12 faces) on 16 vCPUs (AMD EPYC), summing to 1.8 min.", "r²SCAN relaxation in a fixed cell, 5 runs (cell with vacuum, 4 steps): from 1.8 min (24 atoms, 56 k-points) to 26 min (48 atoms, 36 k-points) on 16 vCPUs, summing to 49 min.", "r²SCAN single point, 9 runs: from 17 s (8 atoms, 2,112 k-points) to 13 min (48 atoms, 78 k-points, cell with vacuum) on 16 vCPUs, summing to 24 min.", "Together these used 20 vCPU-hours.", "These runs were for 5 cuts of its faces together."]}}